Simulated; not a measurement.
{"formula": "GaP", "space_group": "P6_3mc", "property": "point defect", "of": {"defect": "Mn on Ga's site"}, "method": {"name": "r²SCAN supercell at one k-point, searched from several starting structures in PBEsol, corrected for its size, and set against HSE06's band edges", "program": "VASP 6.6.1, with our DFT code for the band edges and the permittivity, and pydefect 0.10.1 for the correction", "known_error": "Twenty-nine levels of Ti to Cu, nearly all in tetrahedral semiconductors, were 0.2 eV from measured ones on average, but both in gaps of over 3.5 eV were 0.8 too high; formation energies were 0.5 eV off for Schottky and Frenkel pairs, nearly all in halides, and a like calculation of neutral oxygen vacancies was 0.8 eV off."}, "notes": ["Charges from +4 to −4 were calculated, in a supercell of 48 atoms whose images lie 10.0 Å apart. There, at one mean-value k-point, away from Γ, VASP relaxed 47 defect structures with PBEsol, and then, with r²SCAN, the best at each charge that the defect held. A relaxation stops, often at its first step in the second functional, once it is predicted to gain under 4 meV more in the first or 8 meV in the second, and that gain is counted. One that runs out of steps may have up to 50 meV left. The size correction (after Kumagai and Oba) uses a static permittivity of 10.9 to 11.6 by axis.", "Where Mn has a partly filled d or f shell, its levels are less sure, since r²SCAN misplaces such a shell.", "Only the nearest neighbours are listed, so longer bonds may be left out.", "The remaining notes are on the crystal's structure and ground state.", "The gap in r²SCAN is typically 20 to 30% too narrow, by our tests."], "caution": "Some of these results are doubtful; see the notes after them.", "structure": {"cell": {"a": 3.844, "c": 6.334}, "sites": [["Ga", "2b", "1/3", "2/3", 0], ["P", "2b", "1/3", "2/3", 0.3739]], "relaxed_in": "r²SCAN", "starting_structure": "a calculated one from the Open Quantum Materials Database"}, "values": {"host_band_gap_eV": 2.17, "stable_charges": [0, -1], "transition_levels": [{"charges": "0/-1", "above_valence_band_eV": 0.23, "below_conduction_band_eV": 1.94}], "formation_energy_with_fermi_level_at_valence_band_top_eV": {"0": 1.39, "-1": 1.62, "-2": 4.27}, "formation_energy_with_fermi_level_in_mid_gap_eV": 0.54, "growth_for_these_energies": {"favours_the_defect": "most", "chemical_potentials_from_elements_at_0_K_eV": {"Mn": -0.54, "Ga": -0.46}, "in_equilibrium_with": ["solid MnP from the Materials Project"]}, "unpaired_electrons": {"0": 4, "-1": 5}}, "measured": ["Measured on GaP (F-43m): defect level above the valence band 400 meV (for Mn, acceptor, Ga site).", "Measured on GaP (F-43m): defect level above the valence band 0.4 eV (for Mn, deep acceptor).", "Measured on GaP (F-43m): defect level above the valence band 388 meV (for Mn, acceptor).", "Measured on GaP (F-43m): defect level above the valence band 0.4 eV (for Mn, acceptor, Mn3+ (d4))."], "ground_state": {"method": "r²SCAN", "program": "our DFT code", "energy_above_hull_meV_per_atom": 10, "magnetic_order": "none"}, "notes_on_the_results": {"notes": ["Aligned by the mean electrostatic potential, HSE06's valence-band top lies 0.24 eV below r²SCAN's, and its conduction-band bottom 0.19 eV above r²SCAN's, whose gap is 1.73 eV with the supercell's settings. Unless it is said below, a deep level stays put while those edges move, so its depth changes by that edge's shift.", "At a charge of 0 the hole has a wide orbital made of the band's own states, so that hole's energy is counted from the valence-band top, and moves with it from r²SCAN to HSE06.", "At a charge of 0, with four unpaired electrons and 90% of the atoms' spin on one Mn, it has 4 P at 2.36 Å, where Ga had 4 P at 2.36 Å. At a charge of −1, with five unpaired electrons and 94% of the atoms' spin on one Mn, it has 4 P at 2.40 Å, where Ga had 4 P at 2.36 Å.", "The following capture's numbers are only for information, and aren't settled, since a carrier has a wide orbital, which so small a cell confines. At a charge of 0 the defect can capture an electron from the conduction-band bottom, which frees 1.94 eV. The atoms then move, by 1.2 amu^½ Å in mass-weighted distance, and give 0.15 eV to phonons, so the emission peaks at 1.79 eV. Of that relaxation, 0.04 eV is the correction for the cell's size, mostly for the ions' polarisation beyond it. The motion and its forces are only those within the cell. By the forces that set off that motion, the phonons' mean energy is 35 meV, and so the Huang–Rhys factor is 4.4. That makes the band 0.17 eV wide at half its height in the cold, and 0.22 eV at 300 K. The two states' parabolas cross 5.2 eV up, which is the classical barrier to capture without light. Any error in HSE06's gap passes into these energies.", "With the Fermi level at the valence-band top, the formation energy is 5.19 eV at a charge of +4, 2.06 eV at +2, 1.58 eV at +1 and 7.56 eV at −3. By these runs those charges are never stable, and in a larger cell the defect may not keep them.", "Elemental Mn is taken as antiferromagnetic, body-centred cubic δ-Mn. That came out below α-Mn, the real form at room temperature, in the collinear magnetic orders that we calculated. With the Fermi level less than 0.54 eV below the conduction-band bottom its energy is below zero, so it would form until it had pushed the Fermi level back.", "The remaining notes are on the crystal's structure and ground state.", "The crystal lies 10 meV per atom above another structure of this formula, a measured one (COD 9008846) in space group F-43m."]}, "run_times": {"this_property": ["Our DFT code, r²SCAN single point (4 atoms, 144 k-points): 5 s on 4 vCPUs (Intel Xeon Platinum 8375C).", "Our DFT code, HSE06 single point with band energies (4 atoms, 144 k-points, bands at 2 k-points): 13 s on 16 vCPUs (AMD EPYC).", "Our DFT code, r²SCAN single point with band energies (4 atoms, 320 k-points, bands at 4 k-points): 5 s on 4 vCPUs (AMD EPYC).", "Our DFT code, r²SCAN DFPT Γ-point phonons, permittivity and Born charges with their ground state (4 atoms, 245 k-points, 600-point k-mesh for the density and further k-points of its own for the field's response): 34 s on 4 vCPUs (AMD EPYC).", "pydefect, finite-size charge corrections, 49 runs: 2 to 3 s each on 4 vCPUs, summing to 2.0 min.", "Its runs, timed or not, include those on the perfect crystal, and any on an element, but not those behind its hull of competing phases."]}}